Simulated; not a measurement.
{"material": "Cr(110) on YF₃(111) (β-YF₃ structure)", "family": "metal films on oxides and halides", "design": {"metal": "Cr(110)", "substrate": "YF3(111)"}, "interface": "Cr(110) on YF₃(111) (β-YF₃ structure)", "metal_structure": "bcc", "model": "A clean film on a clean face, at 0 K. It is strained to a common cell with at least six of its atoms to a layer, and never to a smaller one or a multiple of that, even where the two lattices match, so it usually meets the face at many different sites. The work of adhesion is the work to part them, or twice the metal's surface energy if that is less. The contact angle follows from it by the Young–Dupré equation.", "method": "r²SCAN+rVV10 with PAW at 450 eV, in our DFT code. The learned potential PET-MAD searched for the face's reconstruction and the film's placing, and DFT relaxed the lowest that it found, with the ceramic's lower half held and the film's outer layers rigid. There is no dipole correction. Each material's crystal and surface energy, and an insulator's band edges, were calculated once beforehand, and aren't among this design's timed runs.", "check_against_measurements": {"summary": "The work of adhesion was compared with published wetting, mostly read at second hand (Harding 1970, Ogino 1973, Li 1992, Gladkikh 2015, and others). Nearly all is of liquid drops, whose works were divided by 0.78, the median ratio of the liquids' measured tensions to the calculated surface energies. On 46 pairs, changes were 0.73 J/m² off, against 0.84 for predicting none, but changes of substrate alone were no better than predicting none, and Fe, Co and Ni on silica came out about 1 J/m² too low. So the least change is supported only for a change of metal. A single contact angle, fitted to all pairs, does better, at 0.60. Pairs that reacted in the laboratory were left out, though some are allowed here, such as Ti on MgO. The angle was not scored, and the height and the barrier are unchecked. Three pairs that were found later, on Y₂O₃ and BaTiO₃, were missed by 0.4 to 0.6 J/m², and leave those figures nearly as they are. Only 16 of the listed crystals were compared, so the rest are unchecked, as are films of Sb, Bi and compounds.", "properties": {"work of adhesion": {"bar": "missed, with an error in a change of 0.73 J/m² where at most 0.45 was allowed, and 73% of signs right where 80% were needed", "least_change_taken_as_resolved": "0.8 J/m²"}}, "failed": {"a work of adhesion's change between two substrates": "an error in a change of 0.68 J/m², against a bar of 0.45 and 0.60 for predicting no change"}}, "warnings": ["This method makes chromium far too magnetic, with 2.4 to 2.8 μB inside test films and a lattice constant of 2.945 Å in our DFT code, and 2.7 μB and 2.950 Å for the crystal in VASP, against a measured 0.62 μB and 2.884 Å (as quoted by Harris-Lee et al. 2021, arXiv:2103.02532). Held nonmagnetic, in cells of other strains, its surface energy was a quarter higher, and its work to part about 0.1 J/m² higher on three oxides and 1.0 higher on one nitride. So its values needn't be real chromium's.", "The pair was screened for reactions by a potential with no spin, which can miss this metal's."], "work_of_adhesion_J_per_m2": 1.01, "work_to_part_J_per_m2": 1.01, "work_to_part_before_sides_relax_J_per_m2": 1.61, "work_to_part_by_PET_MAD_J_per_m2": 1.1, "given_back_as_sides_relax_J_per_m2": {"film": 0.1, "ceramic": 0.5}, "contact_angle_degrees": 133, "metal_surface_energy_J_per_m2": 3.13, "ceramic_surface_energy_mean_of_both_faces_J_per_m2": 0.97, "first_layer_above_highest_ceramic_atom_angstrom": 1.89, "first_layer_to_nearest_ceramic_atom": {"Cr–F": {"least_angstrom": 1.99, "mean_angstrom": 2.59, "film_atoms": 20, "film_atoms_near_the_least": 10, "near_means_within_angstrom": 0.35}, "Cr–Y": {"least_angstrom": 3.02, "mean_angstrom": 3.5, "film_atoms": 20, "film_atoms_near_the_least": 4, "near_means_within_angstrom": 0.35}}, "in_the_top_angstrom_of_a_cell_of_the_bare_face": "4 F", "area_angstrom2": 119.0, "film_principal_strains": [0.0097, -0.0388], "angle_as_laid_between_film_shortest_in_plane_bond_and_face_shortest_repeat_degrees": 37.2, "k_mesh": [3, 2, 1], "electron_barrier_with_HSE06_edges_eV": 3.58, "ceramic_HSE06_gap_on_its_mesh_eV": 10.32, "barrier_range_over_the_middle_atoms_eV": 0.69, "barrier_definition": "The bulk's HSE06 conduction edge, lined up on the electrostatic potential at the slab's middle atoms, less the slab's r²SCAN+rVV10 Fermi level. The range is the span of those atoms' line-ups. That span is between single sites of a thin, relaxed slab, and isn't the mean's error. In 173 test designs the innermost atoms alone moved the mean by at most about 0.25 eV.", "bulk_HSE06_and_r2SCAN_edges_seconds_on_16_CPUs": 31, "crystals": ["YF₃ is indexed in Pnma, with a = 6.364 Å, b = 6.838 Å, c = 4.347 Å, as DFT relaxed it. It started from the Crystallography Open Database's entry 4124705, which PET-MAD relaxed first."], "structure_relaxed_by_PET_MAD": {"cell_angstrom": [[2.452, 7.723, 0.0], [-12.963, 7.723, 0.0], [0.0, 0.0, 27.977]], "elements": ["F", "F", "F", "F", "F", "F", "F", "F", "Y", "Y", "F", "F", "F", "F", "Y", "Y", "Y", "Y", "F", "F", "F", "F", "Y", "Y", "F", "F", "F", "F", "F", "F", "F", "F", "F", "F", "F", "F", "F", "F", "F", "F", "Y", "Y", "F", "F", "F", "F", "Y", "Y", "Y", "Y", "F", "F", "F", "F", "Y", "Y", "F", "F", "F", "F", "F", "F", "F", "F", "F", "F", "F", "F", "F", "F", "F", "F", "Y", "Y", "F", "F", "F", "F", "Y", "Y", "Y", "Y", "F", "F", "F", "F", "Y", "Y", "F", "F", "F", "F", "F", "F", "F", "F", "Cr", "Cr", "Cr", "Cr", "Cr", "Cr", "Cr", "Cr", "Cr", "Cr", "Cr", "Cr", "Cr", "Cr", "Cr", "Cr", "Cr", "Cr", "Cr", "Cr", "Cr", "Cr", "Cr", "Cr", "Cr", "Cr", "Cr", "Cr", "Cr", "Cr", "Cr", "Cr", "Cr", "Cr", "Cr", "Cr", "Cr", "Cr", "Cr", "Cr", "Cr", "Cr", "Cr", "Cr", "Cr", "Cr", "Cr", "Cr", "Cr", "Cr", "Cr", "Cr", "Cr", "Cr", "Cr", "Cr", "Cr", "Cr", "Cr", "Cr", "Cr", "Cr", "Cr", "Cr", "Cr", "Cr", "Cr", "Cr", "Cr", "Cr", "Cr", "Cr", "Cr", "Cr", "Cr", "Cr", "Cr", "Cr", "Cr", "Cr"], "positions_angstrom": [[-0.987, 6.795, 5.5], [-8.694, 6.795, 5.5], [-4.202, 9.052, 5.818], [-11.909, 9.052, 5.818], [-0.97, 3.662, 6.091], [-6.226, 11.386, 6.091], [-3.184, 5.338, 6.112], [-8.44, 13.062, 6.112], [-2.946, 7.451, 6.529], [-10.653, 7.451, 6.529], [-5.092, 3.462, 6.693], [-10.348, 11.185, 6.693], [-1.115, 8.984, 6.56], [-8.822, 8.984, 6.56], [0.453, 7.324, 7.004], [-7.254, 7.324, 7.004], [-2.931, 3.373, 7.166], [-8.186, 11.096, 7.166], [-1.232, 1.601, 7.388], [-6.487, 9.324, 7.388], [-5.026, 6.955, 7.369], [-10.282, 14.678, 7.369], [0.62, 2.959, 7.475], [-4.636, 10.682, 7.475], [0.86, 5.274, 7.773], [-6.847, 5.274, 7.773], [-1.487, 6.739, 8.098], [-9.194, 6.739, 8.098], [-3.244, 8.944, 8.188], [-10.951, 8.944, 8.188], [-1.248, 3.982, 8.595], [-6.503, 11.705, 8.595], [-3.598, 4.926, 8.676], [-8.853, 12.649, 8.676], [0.817, 7.484, 9.17], [-6.89, 7.484, 9.17], [-3.288, 2.166, 9.217], [-8.543, 9.89, 9.217], [-5.745, 3.548, 9.325], [-11.0, 11.272, 9.325], [-5.464, 5.787, 9.659], [-10.72, 13.51, 9.659], [0.08, 1.859, 9.786], [-5.176, 9.582, 9.786], [-3.614, 7.111, 9.885], [-11.321, 7.111, 9.885], [-1.919, 5.578, 10.058], [-7.174, 13.301, 10.058], [-2.981, 9.288, 10.381], [-10.688, 9.288, 10.381], [-1.276, 7.742, 10.626], [-8.983, 7.742, 10.626], [0.296, 5.236, 10.747], [-7.411, 5.236, 10.747], [-1.874, 1.374, 10.78], [-7.13, 9.097, 10.78], [-1.627, 3.588, 11.182], [-6.882, 11.312, 11.182], [-4.003, 4.967, 11.274], [-9.259, 12.69, 11.274], [1.946, 7.345, 11.339], [-5.761, 7.345, 11.339], [-1.267, 9.965, 11.854], [-8.974, 9.965, 11.854], [-3.57, 10.87, 12.035], [-11.277, 10.87, 12.035], [-1.67, 5.837, 12.312], [-9.377, 5.837, 12.312], [-3.403, 8.101, 12.29], [-11.11, 8.101, 12.29], [-0.51, 1.913, 12.706], [-5.765, 9.636, 12.706], [-0.177, 4.154, 12.85], [-5.432, 11.877, 12.85], [0.108, 7.946, 12.999], [-7.599, 7.946, 12.999], [1.743, 5.456, 13.117], [-5.964, 5.456, 13.117], [-4.236, 3.95, 13.303], [-9.492, 11.673, 13.303], [2.258, 7.574, 13.568], [-5.449, 7.574, 13.568], [-3.637, 6.088, 14.028], [-8.892, 13.812, 14.028], [-2.15, 3.715, 14.01], [-7.406, 11.438, 14.01], [-1.868, 7.531, 13.867], [-9.576, 7.531, 13.867], [-1.753, 9.749, 14.387], [-9.46, 9.749, 14.387], [-3.947, 11.328, 14.711], [-11.654, 11.328, 14.711], [-0.501, 5.664, 14.446], [-8.208, 5.664, 14.446], [-3.861, 8.637, 14.568], [-11.568, 8.637, 14.568], [-10.17, 18.344, 16.482], [-8.924, 22.244, 16.626], [-11.746, 23.036, 16.74], [-12.952, 19.112, 16.432], [-14.621, 23.704, 16.496], [-15.93, 20.034, 16.47], [-17.364, 24.593, 16.58], [-16.263, 28.612, 16.427], [-20.068, 25.252, 16.451], [-19.168, 29.211, 16.481], [-8.223, 20.034, 16.47], [-9.366, 15.981, 16.496], [-9.657, 24.593, 16.58], [-11.007, 20.889, 16.427], [-12.361, 25.252, 16.451], [-13.913, 21.488, 16.481], [-15.426, 26.067, 16.482], [-16.631, 22.244, 16.626], [-18.208, 26.836, 16.432], [-19.453, 23.036, 16.74], [-9.558, 20.296, 18.402], [-8.324, 24.217, 18.438], [-11.154, 25.014, 18.431], [-12.406, 21.062, 18.409], [-14.007, 25.726, 18.362], [-15.205, 21.851, 18.451], [-16.804, 26.549, 18.365], [-18.041, 22.637, 18.492], [-19.679, 27.26, 18.383], [-20.929, 23.423, 18.448], [-8.752, 18.003, 18.362], [-7.498, 21.851, 18.451], [-10.334, 22.637, 18.492], [-11.549, 18.826, 18.365], [-13.222, 23.423, 18.448], [-14.423, 19.537, 18.383], [-16.031, 24.217, 18.438], [-14.814, 28.019, 18.402], [-18.861, 25.014, 18.431], [-17.662, 28.785, 18.409], [-10.16, 18.396, 20.394], [-8.934, 22.258, 20.394], [-11.771, 23.03, 20.394], [-12.997, 19.168, 20.394], [-14.609, 23.802, 20.394], [-15.835, 19.941, 20.394], [-17.447, 24.575, 20.394], [-16.221, 28.436, 20.394], [-20.284, 25.347, 20.394], [-19.059, 29.208, 20.394], [-8.128, 19.941, 20.394], [-9.354, 16.079, 20.394], [-9.74, 24.575, 20.394], [-10.965, 20.713, 20.394], [-12.577, 25.347, 20.394], [-13.803, 21.485, 20.394], [-15.415, 26.119, 20.394], [-16.641, 22.258, 20.394], [-18.253, 26.892, 20.394], [-19.478, 23.03, 20.394], [-9.547, 20.327, 22.477], [-8.321, 24.188, 22.477], [-11.158, 24.961, 22.477], [-12.384, 21.099, 22.477], [-13.996, 25.733, 22.477], [-15.222, 21.872, 22.477], [-16.834, 26.505, 22.477], [-18.06, 22.644, 22.477], [-19.672, 27.278, 22.477], [-20.897, 23.416, 22.477], [-8.741, 18.01, 22.477], [-7.515, 21.872, 22.477], [-10.352, 22.644, 22.477], [-11.578, 18.782, 22.477], [-13.19, 23.416, 22.477], [-14.416, 19.554, 22.477], [-16.028, 24.188, 22.477], [-14.802, 28.05, 22.477], [-18.866, 24.961, 22.477], [-17.64, 28.822, 22.477]]}, "structure_relaxed_by_DFT": {"cell_angstrom": [[2.452, 7.723, 0.0], [-12.963, 7.723, 0.0], [0.0, 0.0, 27.977]], "elements": ["F", "F", "F", "F", "F", "F", "F", "F", "Y", "Y", "F", "F", "F", "F", "Y", "Y", "Y", "Y", "F", "F", "F", "F", "Y", "Y", "F", "F", "F", "F", "F", "F", "F", "F", "F", "F", "F", "F", "F", "F", "F", "F", "Y", "Y", "F", "F", "F", "F", "Y", "Y", "Y", "Y", "F", "F", "F", "F", "Y", "Y", "F", "F", "F", "F", "F", "F", "F", "F", "F", "F", "F", "F", "F", "F", "F", "F", "Y", "Y", "F", "F", "F", "F", "Y", "Y", "Y", "Y", "F", "F", "F", "F", "Y", "Y", "F", "F", "F", "F", "F", "F", "F", "F", "Cr", "Cr", "Cr", "Cr", "Cr", "Cr", "Cr", "Cr", "Cr", "Cr", "Cr", "Cr", "Cr", "Cr", "Cr", "Cr", "Cr", "Cr", "Cr", "Cr", "Cr", "Cr", "Cr", "Cr", "Cr", "Cr", "Cr", "Cr", "Cr", "Cr", "Cr", "Cr", "Cr", "Cr", "Cr", "Cr", "Cr", "Cr", "Cr", "Cr", "Cr", "Cr", "Cr", "Cr", "Cr", "Cr", "Cr", "Cr", "Cr", "Cr", "Cr", "Cr", "Cr", "Cr", "Cr", "Cr", "Cr", "Cr", "Cr", "Cr", "Cr", "Cr", "Cr", "Cr", "Cr", "Cr", "Cr", "Cr", "Cr", "Cr", "Cr", "Cr", "Cr", "Cr", "Cr", "Cr", "Cr", "Cr", "Cr", "Cr"], "positions_angstrom": [[-0.987, 6.795, 5.5], [-8.694, 6.795, 5.5], [-4.202, 9.052, 5.818], [-11.909, 9.052, 5.818], [-0.97, 3.662, 6.091], [-6.226, 11.386, 6.091], [-3.184, 5.338, 6.112], [-8.44, 13.062, 6.112], [-2.946, 7.451, 6.529], [-10.653, 7.451, 6.529], [-5.092, 3.462, 6.693], [-10.348, 11.185, 6.693], [-1.115, 8.984, 6.56], [-8.822, 8.984, 6.56], [0.453, 7.324, 7.004], [-7.254, 7.324, 7.004], [-2.931, 3.373, 7.166], [-8.186, 11.096, 7.166], [-1.232, 1.601, 7.388], [-6.487, 9.324, 7.388], [-5.026, 6.955, 7.369], [-10.282, 14.678, 7.369], [0.62, 2.959, 7.475], [-4.636, 10.682, 7.475], [0.86, 5.274, 7.773], [-6.847, 5.274, 7.773], [-1.487, 6.739, 8.098], [-9.194, 6.739, 8.098], [-3.244, 8.944, 8.188], [-10.951, 8.944, 8.188], [-1.248, 3.982, 8.595], [-6.503, 11.705, 8.595], [-3.598, 4.926, 8.676], [-8.853, 12.649, 8.676], [0.817, 7.484, 9.17], [-6.89, 7.484, 9.17], [-3.288, 2.166, 9.217], [-8.543, 9.89, 9.217], [-5.745, 3.548, 9.325], [-11.0, 11.272, 9.325], [-5.464, 5.787, 9.659], [-10.72, 13.51, 9.659], [0.08, 1.859, 9.786], [-5.176, 9.582, 9.786], [-3.614, 7.111, 9.885], [-11.321, 7.111, 9.885], [-1.919, 5.578, 10.058], [-7.174, 13.301, 10.058], [-2.983, 9.287, 10.392], [-10.69, 9.287, 10.392], [-1.285, 7.745, 10.57], [-8.992, 7.745, 10.57], [0.284, 5.252, 10.674], [-7.423, 5.252, 10.674], [-1.884, 1.354, 10.812], [-7.14, 9.077, 10.812], [-1.616, 3.579, 11.168], [-6.872, 11.302, 11.168], [-4.018, 4.939, 11.228], [-9.274, 12.662, 11.228], [1.967, 7.351, 11.337], [-5.74, 7.351, 11.337], [-1.283, 9.999, 11.808], [-8.99, 9.999, 11.808], [-3.634, 10.872, 11.992], [-11.341, 10.872, 11.992], [-1.641, 5.835, 12.277], [-9.348, 5.835, 12.277], [-3.365, 8.183, 12.288], [-11.073, 8.183, 12.288], [-0.556, 1.89, 12.722], [-5.812, 9.613, 12.722], [-0.229, 4.132, 12.892], [-5.484, 11.855, 12.892], [0.042, 7.931, 12.906], [-7.665, 7.931, 12.906], [1.648, 5.441, 13.039], [-6.059, 5.441, 13.039], [-4.326, 3.934, 13.27], [-9.581, 11.657, 13.27], [2.176, 7.545, 13.606], [-5.531, 7.545, 13.606], [-3.732, 6.083, 13.784], [-8.988, 13.806, 13.784], [-2.231, 3.742, 14.016], [-7.486, 11.466, 14.016], [-1.907, 7.493, 13.871], [-9.614, 7.493, 13.871], [-1.812, 9.731, 14.359], [-9.52, 9.731, 14.359], [-3.988, 11.312, 14.694], [-11.696, 11.312, 14.694], [-0.519, 5.673, 14.466], [-8.226, 5.673, 14.466], [-3.906, 8.54, 14.633], [-11.613, 8.54, 14.633], [-10.153, 18.324, 16.548], [-8.924, 22.229, 16.712], [-11.786, 22.992, 16.819], [-12.948, 19.108, 16.378], [-14.618, 23.695, 16.589], [-15.883, 19.942, 16.546], [-17.424, 24.482, 16.616], [-16.236, 28.488, 16.513], [-20.212, 25.271, 16.504], [-19.067, 29.149, 16.663], [-8.175, 19.942, 16.546], [-9.362, 15.971, 16.589], [-9.717, 24.482, 16.616], [-10.98, 20.764, 16.513], [-12.505, 25.271, 16.504], [-13.812, 21.426, 16.663], [-15.409, 26.048, 16.548], [-16.631, 22.229, 16.712], [-18.204, 26.832, 16.378], [-19.493, 22.992, 16.819], [-9.561, 20.271, 18.711], [-8.313, 24.167, 18.725], [-11.141, 24.95, 18.719], [-12.399, 21.023, 18.726], [-13.99, 25.689, 18.678], [-15.223, 21.818, 18.73], [-16.832, 26.476, 18.672], [-18.059, 22.591, 18.77], [-19.683, 27.212, 18.677], [-20.909, 23.386, 18.743], [-8.735, 17.965, 18.678], [-7.516, 21.818, 18.73], [-10.352, 22.591, 18.77], [-11.577, 18.753, 18.672], [-13.202, 23.386, 18.743], [-14.428, 19.489, 18.677], [-16.02, 24.167, 18.725], [-14.817, 27.994, 18.711], [-18.848, 24.95, 18.719], [-17.655, 28.746, 18.726], [-10.162, 18.352, 20.826], [-8.936, 22.214, 20.826], [-11.774, 22.986, 20.826], [-12.999, 19.124, 20.826], [-14.611, 23.758, 20.826], [-15.837, 19.897, 20.826], [-17.449, 24.531, 20.826], [-16.223, 28.392, 20.826], [-20.287, 25.303, 20.826], [-19.061, 29.165, 20.826], [-8.13, 19.897, 20.826], [-9.356, 16.035, 20.826], [-9.742, 24.531, 20.826], [-10.968, 20.669, 20.826], [-12.579, 25.303, 20.826], [-13.805, 21.441, 20.826], [-15.417, 26.075, 20.826], [-16.643, 22.214, 20.826], [-18.255, 26.848, 20.826], [-19.481, 22.986, 20.826], [-9.549, 20.283, 22.908], [-8.323, 24.144, 22.908], [-11.161, 24.917, 22.908], [-12.386, 21.055, 22.908], [-13.998, 25.689, 22.908], [-15.224, 21.828, 22.908], [-16.836, 26.462, 22.908], [-18.062, 22.6, 22.908], [-19.674, 27.234, 22.908], [-20.9, 23.372, 22.908], [-8.743, 17.966, 22.908], [-7.517, 21.828, 22.908], [-10.355, 22.6, 22.908], [-11.58, 18.738, 22.908], [-13.192, 23.372, 22.908], [-14.418, 19.511, 22.908], [-16.03, 24.144, 22.908], [-14.804, 28.006, 22.908], [-18.868, 24.917, 22.908], [-17.642, 28.778, 22.908]]}, "run_times": ["search of a film's placings with PET-MAD (176 atoms): 176 s on 16 vCPUs (AMD EPYC).", "r²SCAN+rVV10 relaxation of a slab in our DFT code (176 atoms): 1,170 s on 60 vCPUs (AMD EPYC).", "r²SCAN+rVV10 relaxation of a slab in our DFT code, 5 runs (80 to 96 atoms): 38 to 734 s each on 16 vCPUs (AMD EPYC).", "r²SCAN+rVV10 levels of a slab in our DFT code (176 atoms): 143 s on 60 vCPUs (AMD EPYC)."]}